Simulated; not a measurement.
{"formula": "C20H20Cl2MnN4O2", "space_group": "P-1", "property": "band gap", "method": {"name": "HSE06, without phonons or spin–orbit coupling", "program": "dft", "known_error": "We have no test on such magnets, and in our tests on 44 magnetic insulators of 3d metals HSE06 missed the measured gap by 0.7 eV on average."}, "notes": ["Whether the gap is direct is judged in the zone of the magnetic cell, which is twice as large as the crystal's primitive cell and folds its bands.", "Excitations within a partly filled d shell can absorb light far below this gap.", "The remaining notes are on the crystal's structure and ground state.", "r²SCAN+rVV10 can choose the wrong magnetic order, or give one to a crystal that really has none."], "values": {"band_gap_eV": 2.76, "gap_type": "direct", "least_direct_gap_eV": 2.76}, "structure": {"cell": {"a": 6.654, "b": 8.466, "c": 8.891, "alpha": 83.54, "beta": 75.66, "gamma": 79.24}, "sites": [["N", "2i", 0.0855, 0.8323, 0.8106], ["N", "2i", 0.2703, 0.5634, 0.3043], ["H", "2i", 0.0706, 0.6352, 0.9675], ["H", "2i", 0.1102, 1.0141, 0.6363], ["H", "2i", 0.1787, 0.4346, 0.7708], ["H", "2i", 0.2098, 0.8316, 0.421], ["H", "2i", 0.2191, 0.752, 0.2051], ["H", "2i", 0.2961, 0.2853, 0.6046], ["H", "2i", 0.3548, 0.8793, 0.1146], ["H", "2i", 0.3344, 0.5195, 0.0738], ["H", "2i", 0.3994, 0.1029, 0.3897], ["H", "2i", 0.421, 0.2212, 0.1167], ["Mn", "1a", 0, 0, 0], ["C", "2i", 0.1057, 0.6734, 0.8445], ["C", "2i", 0.1236, 0.8845, 0.66], ["C", "2i", 0.1636, 0.5616, 0.7328], ["C", "2i", 0.179, 0.7821, 0.5405], ["C", "2i", 0.1996, 0.6153, 0.5755], ["C", "2i", 0.2591, 0.5011, 0.4518], ["C", "2i", 0.3033, 0.335, 0.486], ["C", "2i", 0.3282, 0.4631, 0.1904], ["C", "2i", 0.3622, 0.2323, 0.3659], ["C", "2i", 0.3768, 0.2967, 0.2141], ["O", "2i", 0.2159, 0.8495, 0.1314], ["Cl", "2i", 0.3093, 0.1348, 0.8639]], "relaxed_in": "r²SCAN+rVV10", "starting_structure": "a measured one from the Crystallography Open Database"}, "ground_state": {"method": "r²SCAN+rVV10", "program": "dft", "energy_above_hull_meV_per_atom": 184, "band_gap_eV": 1.26, "magnetic_order": "antiferromagnetic"}, "notes_on_the_results": {"notes": ["The remaining notes are on the crystal's structure and ground state.", "Its volume ends 6% smaller than in the measured structure from which it began. The calculation leaves out thermal and zero-point expansion."]}, "run_times": {"this_property": ["HSE06 single point with band energies (98 atoms, 6 k-points, bands at 7 k-points, spin-polarised): 77 s on 32 vCPUs (AMD EPYC)."]}}